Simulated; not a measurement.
{"formula": "V2Os2Al", "space_group": "I4/mmm", "property": "Mössbauer parameters", "of": {"nucleus": "189Os"}, "method": {"name": "r²SCAN", "program": "dft", "known_error": "These runs use's own PAW data, which differ from the ground state's."}, "notes": ["The parameters are for atoms at rest. Velocities are for the γ ray of 36.2 keV. The coupling is eQVzz, for the ground level's tabulated quadrupole moment Q of +860 mb (Stone, IAEA, INDC(NDS)-0833, 2021).", "The isomer shift is against a source of ¹⁸⁹Ir, from the density at the nucleus by a straight line that is fitted to the measured shifts of 5 sites. So few sites, none of them in an alloy, make the known error itself unsure, and three of them are complex ions, which we calculated in salts of our own choice. We haven't compared this nucleus's calculated couplings with measured ones.", "Spin–orbit coupling is left out, which can move the gradients at and beside Os. In our tests it moved some heavy elements' by next to nothing, and Bi's in Bi₂Se₃ by over half."], "values": {"sites": {"Os": {"isomer_shift_mm_per_s": -0.58, "quadrupole_coupling_mm_per_s": -2.77, "Vzz_1e21_V_per_m2": -3.9, "asymmetry": 0, "Vzz_axis": "along c"}}}, "structure": {"cell": {"a": 2.977, "c": 15.144}, "sites": [["V", "4e", 0, 0, 0.1984], ["Os", "4e", 0, 0, 0.396], ["Al", "2a", 0, 0, 0]], "relaxed_in": "r²SCAN", "starting_structure": "a guess, made by putting other elements into another crystal's structure, and relaxing or resizing it with learned potentials"}, "ground_state": {"method": "r²SCAN", "program": "dft", "energy_above_hull_meV_per_atom": 0, "magnetic_order": "none"}, "notes_on_the_results": {"notes": ["By Löwdin's projections in the DFT code, Os's d orbitals hold 7.14 electrons, and dxy + dx²−y² − (dxz + dyz)/2 − dz² is −0.06, with z along the axis of Vzz. These counts move charge from anions to cations, so they compare only between sites with like neighbours, and to about 0.03 electron. A positive imbalance makes Vzz more positive, but uneven p orbitals, which aren't counted, often outweigh it."]}, "run_times": {"this_property": ["r²SCAN single point with electric field gradients (5 atoms, 6,561 k-points): 90 s on 4 vCPUs (Intel Xeon).", "r²SCAN single point with electric field gradients on a coarser k-mesh as a check (5 atoms, 2,700 k-points): 53 s on 4 vCPUs (Intel Xeon).", "r²SCAN single point (5 atoms, 1,600 k-points): 7 s on 4 vCPUs (AMD EPYC).", "Together these used 10 vCPU-minutes."]}}